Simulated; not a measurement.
{"formula": "Sc2RuRh", "space_group": "Fm-3m", "property": "relaxed structure and formation energy", "method": {"name": "r²SCAN", "program": "dft", "known_error": "On alloys and other crystals with few anions or none in our tests, it missed measured formation enthalpies by 0.05 eV per atom and volumes by 1.5% on average. Its competing phases and elements may have used one too. Put on one zero, their energies agreed within 0.13 meV per atom in nine of ten, but about one magnetic run in fifty ended in another state."}, "notes": ["A learned potential took the relaxation's first steps, and DFT finished it. No distortion of lower symmetry was looked for, except any that an order of spins or orbitals brings, so the crystal may be unstable against one.", "The hull is built from a list of measured and predicted phases of these elements, in the same method. Most of those were relaxed by a learned potential and then loosely by DFT, which in a few left the potential's cell as it was.", "In our tests the cohesive energies of 22 transition metals missed by 0.4 eV per atom on average, and a compound carries its elements' errors in proportion.", "The states at the Fermi level are averaged over about 0.1 eV.", "The formation energy is relative to hcp Sc (ferromagnetic in r²SCAN, unlike the real metal; the moments lower that metal by about 40 meV per Sc atom), hcp Ru and fcc Rh.", "Our list of phases has no other structure of this formula, so none was compared.", "The relaxed crystal is itself among the listed phases, one from the Materials Project."], "values": {"formation_energy_eV_per_atom": -0.853, "energy_above_hull_meV_per_atom": 0, "cohesive_energy_eV_per_atom": 5.8, "band_gap_eV": 0.0, "states_at_fermi_level_per_eV_per_atom": 0.47, "unenhanced_sommerfeld_coefficient_mJ_per_K2_per_mol_of_atoms": 1.1, "density_g_per_cm3": 7.46, "volume_Å3_per_atom": 16.36, "magnetic_order": "none", "dimensions_of_bonding": 3, "is_polar": false, "nearest_neighbours_Å": {"Sc–Rh": 2.77, "Sc–Ru": 2.77}, "neighbours": {"Sc": "4 Ru at 2.77 Å, 4 Rh at 2.77 Å and 6 Sc at 3.20 Å", "Ru": "8 Sc at 2.77 Å and 6 Rh at 3.20 Å", "Rh": "8 Sc at 2.77 Å and 6 Ru at 3.20 Å"}, "lowest_mixture_of_other_formulas": [{"formula": "Sc3Ru2Rh", "space_group": "P-3m1", "share_of_atoms": 0.5, "formation_energy_eV_per_atom": -0.759, "structure_is_by_analogy": true}, {"formula": "Sc3RuRh2", "space_group": "P-3m1", "share_of_atoms": 0.5, "formation_energy_eV_per_atom": -0.939, "structure_is_by_analogy": true}], "energy_above_that_mixture_meV_per_atom": -4}, "structure": {"cell": {"a": 6.396}, "sites": [["Sc", "8c", 0.25, 0.25, 0.25], ["Ru", "4a", 0, 0, 0], ["Rh", "4b", 0.5, 0.5, 0.5]], "relaxed_in": "r²SCAN", "before_relaxation": {"source": "a calculated one from the Materials Project", "space_group": "Fm-3m", "cell": {"a": 6.409}, "sites": [["Sc", "8c", 0.25, 0.25, 0.25], ["Ru", "4a", 0, 0, 0], ["Rh", "4b", 0.5, 0.5, 0.5]]}}, "notes_on_the_results": {"notes": ["No lower state came from starting with parallel or opposed spins."]}, "run_times": {"relaxation_and_ground_state": ["The learned potential PET-MAD, first guess at the structure, which DFT may not use (4 atoms): 10 s on 4 vCPUs (AMD EPYC).", "r²SCAN single point, 7 runs: from 6 s (4 atoms, 8×8×8 k-mesh, spin-polarised, light settings) to 13 s (8 atoms, 256 k-points, spin-polarised, light settings) on 4 vCPUs, summing to 59 s.", "r²SCAN relaxation, 2 runs (4 atoms, 4 steps): 8 s (8×8×8 k-mesh) and 15 s (15×15×15 k-mesh) on 4 vCPUs.", "r²SCAN single point with band energies (4 atoms, 9×9×9 k-mesh, bands at 132 k-points): 11 s on 4 vCPUs (AMD EPYC).", "Together these used 6.9 vCPU-minutes."]}}